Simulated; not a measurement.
{"formula": "Pd2TiSn", "space_group": "Fm-3m", "property": "relaxed structure and ground state", "method": {"name": "rVV10", "program": "VASP 6.6.1", "in_general": "The crystal is relaxed with density functional theory in VASP, a plane-wave PAW code, using rVV10, a nonlocal van der Waals functional, with spin. DFT starts from a learned potential's guess (PET-MAD or PET-OMat) where that lies near the starting structure, and from the starting structure too where the guess goes far. A few collinear magnetic orders are tried wherever a moment survives, and the relaxation keeps the starting symmetry unless such an order lowers it. All this is at 0 K, for perfectly ordered crystals, without zero-point energy, spin–orbit coupling or a Hubbard U. VASP gives the energies, forces and stresses, and our own optimiser moves the atoms and the cell, with the stress corrected for the finite cutoff."}, "structure": {"cell": {"a": 6.511}, "sites": [["Pd", "8c", 0.25, 0.25, 0.25], ["Ti", "4a", 0, 0, 0], ["Sn", "4b", 0.5, 0.5, 0.5]], "relaxed_in": "rVV10", "starting_structure": "a calculated one from the Materials Cloud three-dimensional crystals database, as copied in the data set Massive Atomic Diversity", "before_relaxation": {"space_group": "Fm-3m", "cell": {"a": 6.374}, "sites": [["Pd", "8c", 0.25, 0.25, 0.25], ["Ti", "4a", 0, 0, 0], ["Sn", "4b", 0.5, 0.5, 0.5]]}}, "values": {"volume_Å3_per_atom": 17.25, "density_g_per_cm3": 9.13, "formation_energy_eV_per_atom": -0.538, "band_gap_eV": 0.0, "magnetic_order": "none"}, "notes_on_the_results": {"notes": ["Relaxed Pd₂TiSn: space group Fm-3m, 4 atoms in the primitive cell, 17.25 Å³ per atom, 9.13 g/cm³", "Neighbours: Pd has 4 Ti at 2.82 Å, 4 Sn at 2.82 Å and 6 Pd at 3.26 Å. Ti has 8 Pd at 2.82 Å and 6 Sn at 3.26 Å. Sn has 8 Pd at 2.82 Å and 6 Ti at 3.26 Å.", "Formation energy: −0.538 eV per atom, from fcc Pd (space group Fm-3m, ferromagnetic in rVV10, unlike the real metal), hcp Ti (space group P6_3/mmc) and grey Sn (space group Fd-3m).", "Magnetism: no moments. No lower state came from starting with parallel spins.", "Band gap (rVV10): none, so it is a metal. The density of states at the Fermi level, averaged over about 0.1 eV, is 0.64 per eV per atom."]}, "run_times": {"this_calculation": ["VASP, rVV10 single point, 3 runs (4 atoms, light settings): from 35 s (7×7×7 k-mesh) to 77 s (7×7×7 k-mesh, spin-polarised) on 16 vCPUs, summing to 2.5 min.", "The learned potential PET-OMat, finite-difference Hessian to precondition DFT's relaxation, 2 runs (4 atoms): 8 s each on 4 vCPUs (Intel Xeon).", "VASP, rVV10 relaxation, 2 runs (4 atoms, 3 steps): 59 s (7×7×7 k-mesh) and 4.2 min (12×12×12 k-mesh) on 16 vCPUs (AMD EPYC).", "VASP, rVV10 single point with band energies (4 atoms, 9×9×9 k-mesh, bands at 72 k-points): 72 s on 16 vCPUs (AMD EPYC).", "Together these used 2.4 vCPU-hours."]}}